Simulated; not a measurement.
{"formula": "Sc4W2Ge3C3", "space_group": "C2/c", "property": "relaxed structure and formation energy", "method": {"name": "r²SCAN", "program": "dft", "known_error": "On alloys and other crystals with few anions or none in our tests, it missed measured formation enthalpies by 0.05 eV per atom and volumes by 1.5% on average. Its competing phases and elements may have used any of our builds. Put on one zero, their energies agreed within 0.13 meV per atom in nine of ten, but about one magnetic run in fifty ended in another state."}, "notes": ["A learned potential took the relaxation's first steps, and DFT finished it. No distortion of lower symmetry was looked for, except any that an order of spins or orbitals brings, so the crystal may be unstable against one.", "The values with spin–orbit coupling rest on a further run, with no atom moved. All the others leave it out.", "The hull is built from a list of measured and predicted phases of these elements, in the same method. Most of those were relaxed by a learned potential and then loosely by DFT, which in a few left the potential's cell as it was.", "In our tests the cohesive energies of 22 transition metals missed by 0.4 eV per atom on average, and a compound carries its elements' errors in proportion.", "The states at the Fermi level are averaged over about 0.1 eV.", "A label such as Sc1 counts that element's sites, in the structure's order.", "The formation energy is relative to hcp Sc (ferromagnetic in r²SCAN, unlike the real metal; the moments lower that metal by about 40 meV per Sc atom), bcc W, diamond Ge and graphite.", "Our list of phases has no other structure of this formula, so none was compared."], "structure": {"cell": {"a": 9.682, "b": 5.627, "c": 13.55, "beta": 103.79}, "sites": [["Sc", "8f", 0.1152, 0.0743, 0.0973], ["Sc", "8f", 0.2128, 0.0897, 0.4024], ["W", "8f", 0.0638, 0.4114, 0.9218], ["Ge", "4e", 0, 0.8572, 0.25], ["Ge", "8f", 0.1393, 0.4485, 0.2485], ["C", "4c", 0.25, 0.25, 0], ["C", "8f", 0.0791, 0.2619, 0.4998]], "relaxed_in": "r²SCAN", "before_relaxation": {"source": "a calculated one from the Open Quantum Materials Database", "space_group": "C2/c", "cell": {"a": 9.677, "b": 5.624, "c": 13.68, "beta": 103.58}, "sites": [["Sc", "8f", 0.1147, 0.0746, 0.0966], ["Sc", "8f", 0.2135, 0.0887, 0.4032], ["W", "8f", 0.0634, 0.4118, 0.9212], ["Ge", "4e", 0, 0.8586, 0.25], ["Ge", "8f", 0.1427, 0.4424, 0.2487], ["C", "4c", 0.25, 0.25, 0], ["C", "8f", 0.0794, 0.2613, 0.5]]}}, "values": {"formation_energy_eV_per_atom": -0.655, "energy_above_hull_meV_per_atom": 0, "cohesive_energy_eV_per_atom": 6.2, "band_gap_eV": 0.0, "states_at_fermi_level_per_eV_per_atom": 0.29, "unenhanced_sommerfeld_coefficient_mJ_per_K2_per_mol_of_atoms": 0.68, "density_g_per_cm3": 7.42, "volume_Å3_per_atom": 14.94, "magnetic_order": "none", "formation_energy_with_spin_orbit_eV_per_atom": -0.647, "band_gap_with_spin_orbit_eV": 0.0, "states_at_fermi_level_with_spin_orbit_per_eV_per_atom": 0.28, "dimensions_of_bonding": 3, "is_polar": false, "nearest_neighbours_Å": {"W–C": 2.07, "Sc–C": 2.27, "Ge–Ge": 2.67}, "neighbours": {"Sc1 and Sc2": "3 C at 2.27 to 2.30 Å, 3 Ge at 2.85 to 2.91 Å, 4 W at 2.98 to 3.35 Å and 5 Sc at 3.13 to 3.34 Å", "W": "3 C (1 at 2.07 and 2 at 2.11 Å), 3 Ge (1 at 2.72, 1 at 2.74 and 1 at 2.77 Å), 1 W at 2.87 Å and 8 Sc at 2.98 to 3.35 Å", "Ge1 and Ge2": "2 Ge at 2.67 to 2.71 Å, 2 W at 2.72 to 2.77 Å and 4 Sc at 2.85 to 2.91 Å", "C1": "2 W at 2.07 Å (180° apart) and 4 Sc (2 at 2.29 and 2 at 2.30 Å) [CW₂Sc₄ octahedron, angles 86 to 94°]", "C2": "2 W at 2.11 Å and 4 Sc (1 at 2.27, 1 at 2.28 and 2 at 2.29 Å) [CW₂Sc₄ octahedron, angles 85 to 99°]"}, "lowest_mixture_of_other_formulas": [{"formula": "ScGe", "space_group": "Cmcm", "share_of_atoms": 0.5, "formation_energy_eV_per_atom": -0.895, "structure_is_from": "the Materials Project"}, {"formula": "ScWC2", "space_group": "R-3m", "share_of_atoms": 0.333, "formation_energy_eV_per_atom": -0.476, "structure_is_from": "our own calculations"}, {"formula": "WC", "space_group": "P-6m2", "share_of_atoms": 0.167, "formation_energy_eV_per_atom": -0.177, "structure_is_from": "the Materials Project"}], "energy_above_that_mixture_meV_per_atom": -20}, "notes_on_the_results": {"notes": ["Through its 3 C, each Sc shares edges with 2 Sc and 1 W, and corners with 5 Sc (Sc–C–Sc 89 to 180°) and 4 W. Through its 3 C, W shares edges with 2 Sc and 1 W, and corners with 8 Sc and 1 W (W–C–W 180°). That count leaves out Ge.", "The relaxed crystal is itself among the listed phases, one from OQMD.", "No lower state came from starting with parallel or opposed spins."]}, "run_times": {"relaxation_and_ground_state": ["The learned potential PET-MAD, first guess at the structure, which DFT may not use (24 atoms): 15 s on 4 vCPUs (AMD EPYC).", "r²SCAN single point, 12 runs: from 10 s (24 atoms, 30 k-points, spin-polarised) to 50 s (48 atoms, 60 k-points, spin-polarised, light settings) on 16 vCPUs (AMD EPYC), summing to 4.6 min.", "r²SCAN relaxation (24 atoms, 120 k-points, 5 steps): 24 s on 16 vCPUs (AMD EPYC).", "r²SCAN single point with band energies (24 atoms, 144 k-points, bands at 183 k-points): 37 s on 16 vCPUs (AMD EPYC).", "r²SCAN single point with density of states (24 atoms, 54 k-points, 432-point k-mesh for the density of states): 22 s on 16 vCPUs (AMD EPYC).", "r²SCAN+SOC single point with density of states (24 atoms, 54 k-points, 432-point k-mesh for the density of states): 79 s on 16 vCPUs (AMD EPYC).", "Together these used 2.0 vCPU-hours."]}}